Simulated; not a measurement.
{"formula": "Cu2Cd0.25Mn0.75SiSe4", "space_group": "Pmn2_1", "property": "random alloy", "of": {"alloy": "Cu2Cd1-xMnxSiSe4", "x": 0.75}, "method": {"name": "r²SCAN on a special quasirandom cell of 128 atoms, at 0 K and without the entropy of mixing; the gap is HSE06's without spin–orbit coupling, from that cell's highest filled level to its lowest empty one", "program": "The DFT code, and icet 4.0 for the arrangement", "known_error": "We have no test on such alloys, and in our tests on seven alloys with a gap and no moments, whose interaction parameters were between 0 and 0.25 eV, those lay 0.03 eV from measured or fitted values on average, usually above."}, "notes": ["In our tests two codes' mixing energies differed by up to 1.3 meV per atom, which here would be 0.06 eV in the interaction parameter.", "Without a U, r²SCAN's gap in a compound with moments on an open d shell can be several times too narrow, or missing.", "r²SCAN can choose the wrong magnetic order for an end member, or give one to a crystal that really has none.", "The cell holds only 4 Cd atoms, so it is a rough stand-in for a random alloy.", "The distances are means over each shared site's 4 nearest atoms."], "structure": {"cell": {"a": 7.931, "b": 6.769, "c": 6.515}, "sites": [["Cu", "4b", 0.2521, 0.1763, 0], [{"Cd": 0.25, "Mn": 0.75}, "2a", 0, 0.6537, 0.009], ["Si", "2a", 0, 0.3246, 0.5089], ["Se", "2a", 0, 0.3046, 0.1559], ["Se", "2a", 0, 0.6484, 0.6139], ["Se", "4b", 0.2327, 0.16, 0.6323]], "relaxed_in": "r²SCAN", "starting_structure": "one between the relaxed Cu2CdSiSe4 and Cu2MnSiSe4, both begun in the structure of Cu2CdSiSe4, which is a calculated one from the Materials Project"}, "values": {"band_gap_eV": null, "mixing_energy_meV_per_atom": 0.7, "interaction_parameter_eV_per_shared_site": 0.028, "formation_energy_eV_per_atom": -0.502, "net_spin_moment_μB_per_atom": 0.0, "mean_sizes_of_spin_moments_in_atomic_spheres_μB": {"Mn": 4.27}, "density_g_per_cm3": 5.13, "volume_Å3_per_atom": 21.86, "volume_above_vegards_law_percent": 0.0, "mean_nearest_neighbour_distances_Å": {"Cd–Se": 2.65, "Mn–Se": 2.55}}, "ground_state": {"method": "r²SCAN", "program": "dft", "energy_above_hull_meV_per_atom": 3}, "notes_on_the_results": {"notes": ["Its gap in HSE06 has no value. The magnetic cell is over our size limit for HSE06, of about 1370 valence electrons.", "The cell's spins were started in the antiferromagnetic order that was found for Cu2MnSiSe4. No other start was tried, so a lower state may exist, and a real alloy's spins may be disordered. The mixing energy is taken from each end member's own lowest state, which for Cu2CdSiSe4 has no moments.", "The structure is the supercell's average, in Cu2CdSiSe4's symmetry, and the atoms lie up to 0.09 Å from its sites. A learned potential took the relaxation's first steps, and DFT finished it.", "The formation energy is relative to fcc Cu, antiferromagnetic δ-Mn (lower in r²SCAN than its usual form), hcp Cd, diamond Si and trigonal Se.", "The MnSe on the hull lies 40 meV per atom below its usual form, which is in space group Fm-3m (COD 1541251).", "The SiSe₂ on the hull lies 9 meV per atom below a measured form, which is in space group Ibam (COD 2107125)."]}, "run_times": {"this_property": ["r²SCAN single point, 3 runs (16 atoms): from 34 s (120 k-points) to 53 s (128 k-points) on 4 vCPUs (AMD EPYC), summing to 2.1 min.", "r²SCAN relaxation (16 atoms, 54 k-points, 5 steps): 16 s on 16 vCPUs (AMD EPYC).", "r²SCAN single point with band energies (16 atoms, 72 k-points, bands at 93 k-points): 30 s on 16 vCPUs (AMD EPYC).", "r²SCAN single point with band energies (16 atoms, 72 k-points, bands at 4 k-points): 37 s on 4 vCPUs (AMD EPYC).", "The learned potential PET-OMat, first guess at the structure, which DFT may not use (16 atoms): 8 s on 4 vCPUs (AMD EPYC).", "r²SCAN single point, 8 runs (spin-polarised): from 21 s (16 atoms, 3×3×3 k-mesh, light settings) to 46 s (32 atoms, 12 k-points, light settings) on 4 vCPUs (AMD EPYC), summing to 4.0 min.", "r²SCAN single point, 8 runs (spin-polarised): from 18 s (32 atoms, 12 k-points, light settings) to 7.8 min (128 atoms, 18 k-points) on 16 vCPUs (AMD EPYC), summing to 11 min.", "r²SCAN relaxation, 2 runs (spin-polarised): 36 s (16 atoms, 54 k-points, 5 steps) and 10 min (128 atoms, 12 k-points, 4 steps) on 16 vCPUs (AMD EPYC).", "r²SCAN single point with band energies, 5 runs (spin-polarised): from 46 s (32 atoms, 54 k-points, bands at 5 k-points) to 31 min (128 atoms, 18 k-points, bands at 39 k-points) on 16 vCPUs (AMD EPYC), summing to 68 min.", "The learned potential PET-OMat, relaxations of the shaken end members, with the choice of their supercell (128 atoms): 43 s on 4 vCPUs (AMD EPYC).", "icet and the learned potential PET-OMat, search for a special quasirandom structure, and its relaxation to start DFT from (128 atoms): 39 s on 4 vCPUs (AMD EPYC).", "Together these used 25 vCPU-hours.", "Its runs, timed or not, include those on its pure end members."]}}